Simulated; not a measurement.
{"property": "core-level binding energies and their shifts (XPS)", "surface": "bare Ru(10-10)", "species": "The face's own top atoms, with nothing added.", "structure_from": "r²SCAN+rVV10 in our DFT code relaxed it.", "slab": "The slab was cut from the bulk crystal, with 8 atomic layers. The lowest 4 are held at the bulk's places. Here its cell has 64 Ru in all, on 0.92 nm².", "definition": "A binding energy is the energy that takes one electron out of that atom's core shell, with the other electrons relaxed and the nuclei held, as in the main line of an X-ray photoelectron spectrum (XPS). It counts from the Fermi level. For a shift from a gas, the clean face's work function is added. A shift is this line less the other, so that a positive one is a higher binding energy. Its initial-state part is the change in the depth of the shell's Kohn–Sham level without a hole, and its final-state part is the rest, which is negative where the hole is better screened. Satellites, multiplets and vibrations are left out.", "method": "Plane-wave PAW DFT in VASP 6.6.1, in r²SCAN, RPBE and PBEsol, all on that one structure, with a cutoff of 450 eV, real-space projectors, Gaussian smearing of 0.15 eV, a Γ-centred 3×3 mesh, and the Coulomb kernel cut off across the vacuum. The PAW file is Ru. Each energy is the difference of two self-consistent total energies, with and without the hole (ΔSCF). The hole is spherical and has no spin, and the rest of the core is frozen. The runs have no spin. The electron goes to the Fermi level. Our own classical correction, for a charge and its mirror image with the calculated dipole, takes out the repulsion of the hole's periodic images. Charges are Bader's, from critic2, and count the hole's own. They're only a rough guide to a shift, since a hole makes its atom's basin swell, and the border between two atoms of one element moves easily. A bond here is a distance within about 0.4 Å of the sum of two covalent radii.", "scale": "The calculation gives only differences, so each functional is made to match one measured line of each element, which no shift depends on: Ru 3d5/2 at 280 eV from the Fermi level in ruthenium (as given by the X-Ray Data Booklet).", "known_errors": "Our lab check was on faces of metals, clean and with atoms or small molecules. r²SCAN missed 19 measured shifts of the substrate's own top atoms by 0.07 eV on average, or 20% of their mean size (RPBE by 0.06 eV and PBEsol by 0.06 eV), and by 0.1 at most, and had the right sign in 15 of the 15 of 0.2 eV or more. It missed 34 binding energies by 0.20 eV on average, or 0.05% (RPBE by 0.26 eV and PBEsol by 0.27 eV), and by 0.7 at most. In a change of those from one species or surface to another it missed by 0.29 eV, or 23% of the changes' mean size. That met our own marks. On the molecules by which we chose the PAW files, r²SCAN's shifts differed on average from those of all-electron PySCF, whose whole core relaxes, by 0.34 eV for Ru (5%; 3 molecules; 0.07 eV in the final-state part alone). In tests on Al, Cu or Ru, a line moved by 0.02 eV on average and 0.07 at most with the holes twice as far apart, at the same coverage (6 holes, in PBEsol); by 0.01 eV on average and 0.02 at most with a finer k-mesh (6 holes, in PBEsol); by 0.04 eV on average and 0.14 at most with a cutoff of 600 eV and exact projectors (6 holes, in r²SCAN). At the top of a tall species the holes' distance moved one by 0.11 eV. No thicker slab of a metal was tested. A line also depends on its structure: bonds 0.02 Å shorter moved one molecule's Hf 4f by 0.22 eV.", "substrate": {"about": "Its own lines are of a hole in a supercell of 96 atoms of the bulk crystal, at the slab's calculated lattice. The scales' crystals have lattices of their own, so even a pure metal's line can differ a little from the one that sets its scale.", "binding_energy_eV": {"Ru 3d5/2": {"r²SCAN": 279.99, "RPBE": 280.0, "PBEsol": 279.99}}, "clean_face's_work_function_eV": {"r²SCAN": 4.72, "RPBE": 4.57, "PBEsol": 4.86}}, "lines": [{"line": "Ru 3d5/2", "atom": "Ru1", "which_is": "Ru bonded to 8 Ru", "atoms_like_it_with_itself": 8, "bond_lengths_ang": {"Ru": "2.59 to 2.70"}, "height_over_the_clean_face's_outermost_heavy_atom_ang": 0.0, "binding_energy_eV": {"r²SCAN": 279.51, "RPBE": 279.51, "PBEsol": 279.53}, "shifts": [{"from": "the substrate's own line", "eV": {"r²SCAN": -0.48, "RPBE": -0.48, "PBEsol": -0.46}, "initial-state_part_in_r²SCAN_eV": -0.36, "final-state_part_in_r²SCAN_eV": -0.12}], "in_r²SCAN": {"bader_charge_without_and_with_the_hole_e": [-0.05, -0.31], "correction_for_the_hole's_images_already_included_eV": 0.0}}, {"line": "Ru 3d5/2", "atom": "Ru2", "which_is": "Ru bonded to 10 Ru", "atoms_like_it_with_itself": 8, "bond_lengths_ang": {"Ru": "2.60 to 2.70"}, "height_over_the_clean_face's_outermost_heavy_atom_ang": -0.7, "binding_energy_eV": {"r²SCAN": 279.85, "RPBE": 279.84, "PBEsol": 279.85}, "shifts": [{"from": "the substrate's own line", "eV": {"r²SCAN": -0.14, "RPBE": -0.15, "PBEsol": -0.14}, "initial-state_part_in_r²SCAN_eV": -0.03, "final-state_part_in_r²SCAN_eV": -0.11}], "in_r²SCAN": {"bader_charge_without_and_with_the_hole_e": [-0.02, -0.32], "correction_for_the_hole's_images_already_included_eV": 0.0}}, {"line": "Ru 3d5/2", "atom": "Ru3", "which_is": "Ru bonded to 12 Ru", "atoms_like_it_with_itself": 8, "bond_lengths_ang": {"Ru": "2.59 to 2.72"}, "height_over_the_clean_face's_outermost_heavy_atom_ang": -2.2, "binding_energy_eV": {"r²SCAN": 280.14, "RPBE": 280.14, "PBEsol": 280.13}, "shifts": [{"from": "the substrate's own line", "eV": {"r²SCAN": 0.15, "RPBE": 0.14, "PBEsol": 0.14}, "initial-state_part_in_r²SCAN_eV": 0.2, "final-state_part_in_r²SCAN_eV": -0.05}], "in_r²SCAN": {"bader_charge_without_and_with_the_hole_e": [0.06, -0.26], "correction_for_the_hole's_images_already_included_eV": 0.0}}, {"line": "Ru 3d5/2", "atom": "Ru4", "which_is": "Ru bonded to 12 Ru", "atoms_like_it_with_itself": 8, "bond_lengths_ang": {"Ru": "2.63 to 2.72"}, "height_over_the_clean_face's_outermost_heavy_atom_ang": -3.0, "binding_energy_eV": {"r²SCAN": 280.07, "RPBE": 280.07, "PBEsol": 280.07}, "shifts": [{"from": "the substrate's own line", "eV": {"r²SCAN": 0.08, "RPBE": 0.08, "PBEsol": 0.08}, "initial-state_part_in_r²SCAN_eV": 0.1, "final-state_part_in_r²SCAN_eV": -0.02}], "in_r²SCAN": {"bader_charge_without_and_with_the_hole_e": [0.02, -0.28], "correction_for_the_hole's_images_already_included_eV": 0.0}}], "agreement_of_the_functionals": {"shifts_whose_sign_they_agree_on": 3, "shifts_whose_sign_they_disagree_on": 0, "other_shifts_within_0.1_eV_of_zero_in_one_or_more": 1, "their_mean_span": "0.01 eV, or 5% of the shifts' mean size"}, "structure": {"about": "In Å, with z along the outward normal. The atoms with lines are numbered, and the slab's nearest atoms follow.", "cell_ang": [[10.788, 0.0, 0.0], [-5.394, 8.504, 0.0], [0.0, 0.0, 18.0]], "atoms": ["Ru1 0.00 0.00 0.00", "Ru2 -1.35 -2.13 -0.67", "Ru3 -1.35 0.00 -2.22", "Ru4 -2.70 -2.13 -2.98", "Ru 1.35 0.00 -2.22", "Ru -2.70 0.00 0.00", "Ru 1.35 2.13 -0.67", "Ru 1.35 -2.13 -0.67", "Ru -2.70 -4.25 0.00", "Ru -1.35 2.13 -0.67", "Ru 0.00 -4.25 0.00", "Ru 0.00 2.13 -2.98", "Ru 0.00 -2.13 -2.98", "Ru -2.70 2.13 -2.98", "Ru -4.05 -4.25 -2.22", "Ru -4.04 0.00 -2.21", "Ru -1.35 -4.25 -2.22", "Ru -2.70 -4.25 -4.57", "Ru -2.70 0.00 -4.57", "Ru -4.05 -2.13 -0.67", "Ru -5.39 -2.13 -2.98", "Ru 2.70 0.00 0.00", "Ru -4.05 -2.13 -5.35", "Ru -1.35 -2.13 -5.35", "Ru 0.00 0.00 -4.57"]}, "run_times": ["the ground state of a slab in VASP, in PBEsol and then RPBE and then r²SCAN (64 atoms): 2,021 s on 16 vCPUs (Intel Xeon).", "a core hole of a slab in VASP, in PBEsol and then RPBE and then r²SCAN, 4 runs (64 atoms): 1,355 to 1,645 s each on 16 vCPUs (AMD EPYC, Intel Xeon).", "a ground state or a core hole in VASP, with no result as it stopped with an error: 14 s on 16 vCPUs (AMD EPYC).", "a ground state or a core hole in VASP, with no result as it ran out of memory, 2 runs: 14 to 15 s each on 16 vCPUs (AMD EPYC).", "the ground state of a crystal in VASP, in PBEsol and then RPBE and then r²SCAN (96 atoms): 3,240 s on 32 vCPUs (AMD EPYC).", "a core hole of a crystal in VASP, in PBEsol and then RPBE and then r²SCAN (96 atoms): 4,464 s on 32 vCPUs (AMD EPYC)."]}